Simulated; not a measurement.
{"formula": "CaNiO3", "space_group": "R-3c", "property": "relaxed structure and formation energy", "method": {"name": "r²SCAN+U (U = 2.4 eV on Ni)", "program": "dft", "known_error": "On oxides and halides with a U in our tests, it missed measured formation enthalpies by 0.03 eV per atom and volumes by 1% on average. Its competing phases and elements may have used any of our builds. Put on one zero, their energies agreed within 0.13 meV per atom in nine of ten, but about one magnetic run in fifty ended in another state."}, "notes": ["A learned potential took the relaxation's first steps, and DFT finished it. No distortion of lower symmetry was looked for, except any that an order of spins or orbitals brings, so the crystal may be unstable against one.", "The hull is built from a list of measured and predicted phases of these elements, in the same method. Most of those were relaxed by a learned potential and then loosely by DFT, which in a few left the potential's cell as it was.", "The energies of the metals with a U, and of O₂, F₂ and Cl₂, each have a shift that is fitted to measured formation enthalpies.", "The states at the Fermi level are averaged over about 0.1 eV.", "The formation energy is relative to fcc Ca, Ni's fitted energy and O₂'s fitted energy.", "r²SCAN+U can choose the wrong magnetic order, or give one to a crystal that really has none."], "caution": "Some of these results are doubtful; see the notes after them.", "structure": {"cell": {"a": 5.363, "c": 12.406}, "sites": [["Ca", "6a", 0, 0, 0.25], ["Ni", "6b", 0, 0, 0], ["O", "18e", 0.4284, 0, 0.25]], "relaxed_in": "r²SCAN+U (U = 2.4 eV on Ni)", "before_relaxation": {"source": "a calculated one from the Alexandria database", "space_group": "R-3c", "cell": {"a": 5.469, "c": 12.581}, "sites": [["Ca", "6a", 0, 0, 0.25], ["Ni", "6b", 0, 0, 0], ["O", "18e", 0.4276, 0, 0.25]]}}, "values": {"formation_energy_eV_per_atom": -1.735, "energy_above_hull_meV_per_atom": 118, "band_gap_eV": 0.0, "states_at_fermi_level_per_eV_per_atom": 0.3, "unenhanced_sommerfeld_coefficient_mJ_per_K2_per_mol_of_atoms": 0.72, "density_g_per_cm3": 4.73, "volume_Å3_per_atom": 10.3, "magnetic_order": "ferrimagnetic", "kind_of_order_is_decided_in_this_method": true, "net_moment_μB_per_formula_unit": 0.0, "dimensions_of_bonding": 3, "is_polar": false, "nearest_neighbours_Å": {"Ni–O": 1.9, "Ca–O": 2.3}, "neighbours": {"Ca": "9 O (3 at 2.30 and 6 at 2.61 Å) [3 more O at 3.07 Å]", "Ni": "6 O at 1.90 Å [NiO₆ octahedron, angles 87 to 93°]", "O": "2 Ni at 1.90 Å (157° apart) and 3 Ca (1 at 2.30 and 2 at 2.61 Å)"}, "shortest_distances_of_other_pairs_Å": {"Ca–Ni": 3.1, "Ca–Ca": 3.72, "Ni–Ni": 3.72}, "lowest_mixture_of_other_formulas": [{"formula": "CaO2", "space_group": "C2/c", "share_of_atoms": 0.487, "formation_energy_eV_per_atom": -2.259, "structure_is_from": "OQMD"}, {"formula": "Ni7O8", "space_group": "Fm-3m", "share_of_atoms": 0.375, "formation_energy_eV_per_atom": -1.166, "structure_is_from": "our own calculations"}, {"formula": "Ca3Ni2O6", "space_group": "R-3c", "share_of_atoms": 0.138, "formation_energy_eV_per_atom": -2.285, "structure_is_by_analogy": true}], "energy_above_that_mixture_meV_per_atom": 118}, "notes_on_the_results": {"notes": ["Through its 9 O, Ca shares faces with 2 Ni, edges with 6 Ca and 6 Ni, and corners with 6 Ca. Through its 6 O, Ni shares faces with 2 Ca, edges with 6 Ca, and corners with 6 Ni (Ni–O–Ni 157°).", "Another structure of this formula, one from our own calculations in space group P6_322, lies 107 meV per atom below the crystal. That structure has a formation energy of −1.841 eV per atom and 12.2 Å³ per atom, and is listed with 10 atoms in its primitive cell. On its own mesh of k-points, that structure's gap is 2.0 eV in r²SCAN+U.", "Occupations of the d shells' natural orbitals, out of 1 for each spin, with U = 2.4 eV on Ni: Ni, majority 0.99 × 3, 0.76 × 2 and minority 1.00 × 3, 0.31 × 2.", "The electrons with a U may settle in several states, and this is the lowest that a search found in this cell.", "The crystal comes out as a metal with its U, which suits insulators: a U favours moments, and an order of charges or orbitals that would open a gap can be missed."]}, "run_times": {"relaxation_and_ground_state": ["The learned potential PET-OMat, first guess at the structure, which DFT may not use (10 atoms): 9 s on 4 vCPUs (AMD EPYC).", "r²SCAN+U single point, 23 runs: from 9 s (10 atoms, 108 k-points, spin-polarised) to 41 s (20 atoms, 108 k-points, spin-polarised, light settings) on 4 vCPUs (Intel Xeon), summing to 6.3 min.", "r²SCAN+U single point, 6 runs (spin-polarised): from 6 s (20 atoms, 108 k-points, light settings) to 25 s (20 atoms, 420 k-points) on 16 vCPUs, summing to 85 s.", "r²SCAN+U search for the lowest filling of the orbitals, 3 runs (10 atoms, 3×3×3 k-mesh, spin-polarised, light settings): 12 to 27 s each on 4 vCPUs (Intel Xeon), summing to 57 s.", "r²SCAN+U relaxation, 2 runs (spin-polarised): 7 s (10 atoms, 7×7×7 k-mesh, 6 steps) and 31 s (20 atoms, 200 k-points, 7 steps) on 16 vCPUs (AMD EPYC).", "r²SCAN+U single point with band energies, 2 runs (10 atoms, 1,024 k-points, spin-polarised): 12 s (bands at 25 k-points) and 15 s (bands at 247 k-points) on 16 vCPUs.", "Together these used 69 vCPU-minutes."]}}